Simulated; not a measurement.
{"formula": "V7Ga3H2", "space_group": "Cmmm", "property": "electric field gradients and quadrupole couplings", "method": {"name": "r²SCAN", "program": "dft", "known_error": "In our tests on 74 crystals, 83 quadrupole couplings of various elements lay typically 10% from the measured ones, and within 25% four times in five, though small ones can be far off."}, "notes": ["The gradients are for atoms at rest. Vzz is the tensor's principal value of largest size. A coupling is the size of eQVzz/h, for the isotope's tabulated quadrupole moment Q (Stone, IAEA, INDC(NDS)-0833, 2021). A site's number counts its element's sites in the structure's order.", "Our tests had no ²H."], "caution": "Some of these results are doubtful; see the notes after them.", "structure": {"cell": {"a": 3.678, "b": 19.923, "c": 3.782}, "sites": [["V", "2a", 0, 0, 0], ["V", "4i", 0, 0.2026, 0], ["V", "4i", 0, 0.3983, 0], ["V", "4j", 0, 0.0989, 0.5], ["Ga", "2c", 0.5, 0, 0.5], ["Ga", "4j", 0, 0.3031, 0.5], ["H", "4i", 0, 0.0989, 0]], "relaxed_in": "r²SCAN", "starting_structure": "a calculated one from the Open Quantum Materials Database"}, "values": {"sites": {"V1": {"Vzz_1e21_V_per_m2": -4.65, "asymmetry": 0.29, "isotope": "51V", "quadrupole_coupling_size_MHz": 5.84, "highest_NQR_line_MHz": 1.24}, "V2": {"Vzz_1e21_V_per_m2": -3.6, "asymmetry": 0.93, "isotope": "51V", "quadrupole_coupling_size_MHz": 4.53, "highest_NQR_line_MHz": 0.88}, "V3": {"Vzz_1e21_V_per_m2": -2.04, "asymmetry": 0.11, "isotope": "51V", "quadrupole_coupling_size_MHz": 2.56, "highest_NQR_line_MHz": 0.548}, "V4": {"Vzz_1e21_V_per_m2": 2.74, "asymmetry": 0.48, "isotope": "51V", "quadrupole_coupling_size_MHz": 3.44, "highest_NQR_line_MHz": 0.72}, "Ga1": {"Vzz_1e21_V_per_m2": -0.9, "asymmetry": 0.31, "Vzz_axis": "along b", "isotope": "69Ga", "quadrupole_coupling_size_MHz": 3.72, "highest_NQR_line_MHz": 1.89}, "Ga2": {"Vzz_1e21_V_per_m2": -4.34, "asymmetry": 0.02, "Vzz_axis": "along c", "isotope": "69Ga", "quadrupole_coupling_size_MHz": 18.0, "highest_NQR_line_MHz": 8.98}, "H": {"Vzz_1e21_V_per_m2": -0.58, "asymmetry": 0.68, "isotope": "2H", "quadrupole_coupling_size_MHz": 0.04, "highest_NQR_line_MHz": 0.037}}}, "ground_state": {"method": "r²SCAN", "program": "dft", "energy_above_hull_meV_per_atom": 0, "magnetic_order": "none"}, "notes_on_the_results": {"notes": ["By Löwdin's projections, Ga1's p orbital along the axis of Vzz holds 1.00 electrons, and the two across it 0.94 each on average; Ga2's p orbital along the axis of Vzz holds 0.97 electrons, and the two across it 0.86 each on average. These counts move charge from anions to cations, so they compare only between sites with like neighbours, and to about 0.03 electron. In our tests an imbalance of under 0.2 electron followed the gradient poorly.", "At V1, V2, V3, V4 and H, a coarser mesh of k-points may change the gradient by up to a quarter, or by 0.04 × 10²¹ V/m² where it is small.", "Where the asymmetry is near 1, Vzz's sign and axis say little."]}, "run_times": {"this_property": ["r²SCAN single point with electric field gradients (12 atoms, 1,512 k-points): 9 s on 16 vCPUs (AMD EPYC).", "r²SCAN single point with electric field gradients (12 atoms, 630 k-points): 41 s on 4 vCPUs (Intel Xeon).", "r²SCAN single point (12 atoms, 630 k-points): 58 s on 4 vCPUs (Intel Xeon).", "Together these used 9.0 vCPU-minutes."]}}